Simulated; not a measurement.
{"formula": "Ga2Si2O7", "space_group": "P2_1/c", "property": "point defect", "of": {"defect": "Cl on O's site", "site": ["O", "4e", 0.2991, 0.5085, 0.1506]}, "method": {"name": "r²SCAN supercell at one k-point, searched from several starting structures in PBEsol, corrected for its size, and set against HSE06's band edges", "program": "VASP 6.6.1, with our DFT code for the band edges and the permittivity, and pydefect 0.10.1 for the correction"}, "notes": ["Only the nearest neighbours are listed, so longer bonds may be left out.", "The remaining notes are on the crystal's structure and ground state.", "The gap in r²SCAN is typically 20 to 30% too narrow, by our tests."], "caution": "Some of these results are doubtful; see the notes after them.", "structure": {"cell": {"a": 4.74, "b": 9.414, "c": 5.525, "beta": 102.31}, "sites": [["Ga", "4e", 0.3486, 0.1823, 0.6462], ["Si", "4e", 0.152, 0.6014, 0.3321], ["O", "2a", 0, 0, 0], ["O", "4e", 0.1029, 0.2091, 0.3102], ["O", "4e", 0.2991, 0.5085, 0.1506], ["O", "4e", 0.4044, 0.7018, 0.502]], "relaxed_in": "r²SCAN", "starting_structure": "a calculated one from the Alexandria database"}, "values": {"stable_charges": null, "transition_levels": null, "formation_energy_with_fermi_level_at_valence_band_top_eV": null, "formation_energy_with_fermi_level_in_mid_gap_eV": null}, "ground_state": {"method": "r²SCAN", "program": "our DFT code", "energy_above_hull_meV_per_atom": 32, "magnetic_order": "none"}, "notes_on_the_results": {"notes": ["Charges from +1 to −1 were calculated, in a supercell of 88 atoms whose images lie 9.9 Å apart. There, at one mean-value k-point, away from Γ, VASP relaxed twelve defect structures with PBEsol, and then, with r²SCAN, the best at each charge that the defect held. A relaxation stops, often at its first step in the second functional, once it is predicted to gain under 4 meV more in the first or 8 meV in the second, and that gain is counted. One that runs out of steps may have up to 50 meV left. The size correction (after Kumagai and Oba) uses a static permittivity of 6.6 to 10.4 by axis. Of three sites it is on the one that is lowest at a charge of +1, by 0.76 and 1.26 eV in PBEsol. Its other charges were started only there, and on another site its levels may differ. Of the four sites that O has, only three were calculated.", "The band edges are HSE06's, by our DFT code, 5.8 eV apart. Aligned by the mean electrostatic potential, HSE06's valence-band top lies 0.87 eV below r²SCAN's, and its conduction-band bottom 0.35 eV above r²SCAN's, whose gap is 4.61 eV with the supercell's settings. Unless it is said below, a deep level stays put while those edges move, so its depth changes by that edge's shift.", "The defect's levels aren't settled, since at a charge of −1 the whole cell rearranged. Started from the same rearrangement, the perfect supercell gains nothing that matters in PBEsol, so the rearrangement is the defect's own, and reaches too far for this cell.", "The study goes on without counting those runs of the defect, so none of the numbers below is settled. That leaves no calculated state at a charge of −1, though one there may be stable. It may lie far lower, so any formation energy below may be far too high, and any charge beyond those that were calculated is a guess. As the Fermi level rises through the gap, the defect's charge goes from +1 to 0. (+1/0) lies 5.11 eV above the valence-band top and 0.72 eV below the conduction-band bottom: its electron traps itself on a single Ga (one with 1 Cl and 4 O neighbours). That comes from the closed shell's own orbital, counted from the band edge, which avoids the self-interaction that spreads such a carrier. This level moves with that edge, so HSE06's shift is no part of its depth.", "At a charge of +1, it has 1 Si at 2.12 Å and 1 Ga at 2.25 Å, where O had 1 Si at 1.60 Å and 1 Ga at 1.81 Å, and lies 0.3 Å off the site. At a charge of 0 the defect has the trapped electron. 50% of its orbital is on one Ga, with 26% in all on three O and 8% on one Cl nearby. The Ga's 4 bonds to O, of 1.84 to 2.01 Å, lengthen by between 0.11 and 0.19 Å, and its bond to Cl, of 2.25 Å, lengthens by 0.18 Å.", "Formation energy, not settled: 1.23 eV with the Fermi level in mid-gap (−1.69 eV at the valence-band top and 3.42 eV at the conduction-band bottom), under the conditions of growth that favour the defect most, with chemical potentials, counted from the elements at 0 K, of −1.74 eV for Cl and −3.36 eV for O, in equilibrium with solid Ga₂O₃ from the Materials Project, solid GaO from our own calculations and solid GaOCl from the Materials Project. Where the energy is below zero, the defect would form until it had moved the Fermi level. These energies put the crystal 32 meV per atom above its competing phases of other formulas, so it is taken as level with them, which narrows the chemical potentials' range or fixes them.", "At a charge of 0 the defect can capture a hole from the valence-band top, which frees 5.11 eV. Its luminescence isn't settled, since its levels aren't, so these numbers are only for information. The atoms then move, by 3.5 amu^½ Å in mass-weighted distance, and give 1.71 eV to phonons, so the emission peaks at 3.39 eV. Of that relaxation, 0.41 eV is the correction for the cell's size, mostly for the ions' polarisation beyond it. The motion and its forces are only those within the cell. By the forces that set off that motion, the phonons' mean energy is 64 meV, and so the Huang–Rhys factor is 27. That makes the band 0.78 eV wide at half its height in the cold, and 0.85 eV at 300 K. The two states' parabolas cross 1.7 eV up, which is the classical barrier to capture without light. Any error in HSE06's gap passes into these energies.", "At a charge of −1 at least one starting structure didn't settle, or rearranged the whole cell, and is left out.", "These further numbers aren't settled. A state at a charge of −1 isn't counted, since the whole cell rearranged. If it is counted, then by r²SCAN's own states, at +1 and −1, without the trapped one, (+1/−1) lies 0.88 eV below the conduction-band bottom.", "The remaining notes are on the crystal's structure and ground state.", "Learned potentials relaxed some other structures of this formula and put them higher, and DFT didn't calculate them, so one may still be lower."], "on_the_method": {"known_error": "Twenty donors' levels were 0.15 eV from measured ones on average, but the seven deeper than 0.1 eV were 0.4 off and the worst 1.4; formation energies were 0.5 eV off for Schottky and Frenkel pairs, nearly all in halides, and a like calculation of neutral oxygen vacancies was 0.8 eV off."}}, "run_times": {"this_property": ["Our DFT code, r²SCAN single point (22 atoms, 40 k-points): 8 s on 4 vCPUs (Intel Xeon 6975P-C).", "Our DFT code, HSE06 single point with band energies (22 atoms, 24 k-points, bands at 3 k-points): 76 s on 16 vCPUs (AMD EPYC).", "Our DFT code, r²SCAN single point with band energies (22 atoms, 90 k-points, bands at 4 k-points): 5 s on 16 vCPUs (AMD EPYC).", "Our DFT code, r²SCAN DFPT Γ-point phonons, permittivity and Born charges with their ground state (22 atoms, 40 k-points, further k-points of its own for the field's response): 28 s on 16 vCPUs (AMD EPYC).", "pydefect, finite-size charge corrections, 15 runs: 2 to 3 s each on 4 vCPUs, summing to 39 s.", "Its runs, timed or not, include those on the perfect crystal, and any on an element, but not those behind its hull of competing phases."]}}